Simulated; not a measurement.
{"formula": "Mn5O8", "space_group": "C2/m", "property": "electronic permittivity and Born charges", "method": {"name": "HSE06 perturbation theory, with the ions held, on the structure from r²SCAN+U (U = 1.7 eV on Mn), in its magnetic order", "program": "dft", "known_error": "In our tests of HSE06 on 15 magnetic insulators, beside four in which it gave no value or didn't finish, the electronic permittivity was typically 6% from the measured one, and no crystal's mean error was much over 10%, except in two compounds of Eu, whose values were 20 and 51% too high."}, "notes": ["The indices and the reflectance, at normal incidence, hold well below the gap and above the vibrations, and the polarisability is by Clausius and Mossotti's relation. A single permittivity is a mean over directions, and the single index and the reflectance follow from the mean electronic permittivity. The principal indices are listed lowest first, and the birefringence is their spread.", "Tensors have x along a and y in the plane of a and b, and a Born tensor is that of the atom at its site's listed position, with a row for each direction of the field. An element's sites are numbered in the structure's order.", "The structure's stability wasn't tested in HSE06.", "The remaining notes are on the crystal's structure and ground state.", "In our tests on oxides, the gap in r²SCAN with a U missed measured ones by 0.5 eV on average, and was about as often too wide as too narrow.", "r²SCAN+U can choose the wrong magnetic order, or give one to a crystal that really has none."], "caution": "Some of these results are doubtful; see the notes after them.", "structure": {"cell": {"a": 10.358, "b": 5.731, "c": 4.876, "beta": 109.28}, "sites": [["Mn", "2a", 0, 0, 0], ["Mn", "4h", 0, 0.2595, 0.5], ["Mn", "4i", 0.2809, 0, 0.8439], ["O", "4i", 0.1026, 0, 0.4073], ["O", "4i", 0.3944, 0, 0.5643], ["O", "8j", 0.1097, 0.2252, 0.8942]], "relaxed_in": "r²SCAN+U (U = 1.7 eV on Mn)", "starting_structure": "a measured one from the Crystallography Open Database"}, "values": {"electronic_permittivity": 5.95, "refractive_index": 2.44, "principal_refractive_indices": [2.215, 2.51, 2.579], "birefringence": 0.364, "reflectance_below_the_gap": 0.175, "electronic_polarisability_Å3_per_formula_unit": 20.3, "electronic_permittivity_tensor": [[4.95, 0, -0.27], [0, 6.3, 0], [-0.27, 0, 6.61]], "born_charges_e": [{"site": "Mn1", "mean": 4.1, "tensor": [[3.15, 0, -1.76], [0, 4.11, 0], [-2.5, 0, 5.03]]}, {"site": "Mn2", "mean": 4.14, "tensor": [[1.85, 0, -0.3], [0, 5.9, 0], [-0.24, 0, 4.67]]}, {"site": "Mn3", "mean": 2.58, "tensor": [[3.35, 0, 0.33], [0, 2.16, 0], [0.42, 0, 2.23]]}, {"site": "O1", "mean": -2.26, "tensor": [[-1.29, 0, 0.21], [0, -2.74, 0], [0.35, 0, -2.73]]}, {"site": "O2", "mean": -2.15, "tensor": [[-1.94, 0, 0.6], [0, -3.44, 0], [0.49, 0, -1.07]]}, {"site": "O3", "mean": -2.18, "tensor": [[-1.77, -0.65, 0.02], [-0.71, -1.96, 0.29], [0.12, 0.34, -2.8]]}]}, "ground_state": {"method": "r²SCAN+U", "program": "dft", "energy_above_hull_meV_per_atom": 0, "magnetic_order": "antiferromagnetic", "kind_of_order_is_decided_in_this_method": false}, "notes_on_the_results": {"notes": ["The field's k-mesh was a little too coarse. So HSE06's response is corrected by half of the change that PBEsol+U shows from that mesh to a converged one, since HSE06's electronic permittivity changed by about that share in our tests. Uncorrected, the mean electronic permittivity is 5.89."]}, "run_times": {"this_property": ["HSE06 single point (26 atoms, 16 k-points, spin-polarised): 30 s on 16 vCPUs (AMD EPYC).", "HSE06 DFPT permittivity and Born charges with their ground state (26 atoms, 16 k-points, spin-polarised): 25 min on 32 vCPUs (AMD EPYC).", "PBEsol+U single point (26 atoms, 36 k-points, spin-polarised): 16 s on 4 vCPUs (AMD EPYC).", "PBEsol+U single point (26 atoms, 144 k-points, spin-polarised): 14 s on 16 vCPUs (AMD EPYC).", "PBEsol+U single point with band energies, 3 runs (26 atoms, 144 k-points, spin-polarised): from 17 s (bands at 10 k-points) to 34 s (bands at 104 k-points) on 16 vCPUs (AMD EPYC), summing to 70 s.", "PBEsol+U DFPT permittivity and Born charges with their ground state (26 atoms, 16 k-points, spin-polarised): 2.3 min on 16 vCPUs (AMD EPYC).", "PBEsol+U DFPT permittivity and Born charges with their ground state (26 atoms, 96 k-points, 384-point k-mesh for the field's response in a reduced basis, spin-polarised): 6.8 min on 32 vCPUs (AMD EPYC).", "Together these used 18 vCPU-hours."]}}